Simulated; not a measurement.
{"formula": "Na3Pr(BO3)2", "space_group": "P2_1/c", "property": "orbital make-up of the electronic states", "method": {"name": "r²SCAN, with Löwdin's projections of the states", "program": "our DFT code", "known_error": "In our tests on 61 crystals, our DFT code and VASP agreed within 0.05 eV on a centre and 1 point on a share nine times in ten, but another choice of orbitals often changes a share by 10 to 60% of itself, and typically moves a centre by 0.1 eV, or by 0.3 for an early metal's d and 0.7 for a metal's p."}, "notes": ["Our DFT code projects the states on free atoms' orbitals, made orthogonal by Löwdin's method, and our own script averages over energy, so counts and shares are approximate.", "A shell's centre is the mean energy of the middle 80% of its filled states, over all its element's atoms, and its marks are the means around their 10% and 90% points. Its count includes its share of the bonds, so a formally empty shell has one too.", "What a shell has below the lowest energy that is counted, as in the 2s bands of N, O and F, is left out, so its count can be short.", "Energies are from the valence-band top, and states are counted down to −12 eV. A shell may have gaps between its marks, so its centre is a mean and needn't be a level. Weight in a distant band can pull a mark far out, and the centre too.", "The shares of the highest filled and the lowest empty state are means over any states that are degenerate with them. Those within 0.3 eV can differ, since a flatter band nearby can outweigh that state.", "The d shell of Pr is wide enough to take in part of the neighbours' states, so its weight in the filled states can be too high.", "The remaining notes are on the crystal's structure and ground state.", "Pr is calculated as trivalent, with its 4f electrons held in the core, so their moment and levels are left out. Its PAW file is pslibrary's, regenerated with an added f projector that was set by agreement with VASP.", "Pr's filled 4f level can really lie above the anions' bands, and narrow the gap greatly.", "The gap in r²SCAN is usually too narrow, unless a real 4f level lies inside it."], "caution": "Some of these results are doubtful; see the notes after them.", "values": {"filled_shells": {"Pr 5d": {"electrons_per_atom": 1.2, "centre_eV": -2.75, "lower_mark_eV": -4.9, "upper_mark_eV": -0.7}, "B 2p": {"electrons_per_atom": 1.1, "centre_eV": -3.91, "lower_mark_eV": -4.5, "upper_mark_eV": -3.3}, "O 2p": {"electrons_per_atom": 5.0, "centre_eV": -2.22, "lower_mark_eV": -4.8, "upper_mark_eV": -0.5}}, "shares_within_0.3_eV_of_the_valence_band_top_percent": {"O 2p": 96, "Pr 5d": 2, "the rest": 2}, "shares_within_0.3_eV_of_the_conduction_band_bottom_percent": {"O 2p": 3, "Pr 5d": 1, "the rest": 96}, "shares_of_the_highest_filled_state_percent": {"O 2p": 97, "Pr 5d": 1, "the rest": 2}, "shares_of_the_lowest_empty_state_percent": {"O 2p": 1, "the rest": 98}}, "structure": {"cell": {"a": 6.667, "b": 8.786, "c": 12.099, "beta": 122.75}, "sites": [["Na", "4e", 0.0804, 0.1845, 0.1057], ["Na", "4e", 0.0799, 0.0617, 0.3889], ["Na", "4e", 0.3221, 0.7318, 0.842], ["Pr", "4e", 0.4854, 0.616, 0.6437], ["B", "4e", 0.0827, 0.1007, 0.8612], ["B", "4e", 0.3634, 0.5656, 0.1219], ["O", "4e", 0.1104, 0.6023, 0.6283], ["O", "4e", 0.1223, 0.2166, 0.798], ["O", "4e", 0.2448, 0.5206, 0.41], ["O", "4e", 0.2919, 0.083, 0.6146], ["O", "4e", 0.3082, 0.6497, 0.0133], ["O", "4e", 0.4881, 0.6348, 0.2456]], "relaxed_in": "r²SCAN", "starting_structure": "a measured one from the Crystallography Open Database"}, "ground_state": {"method": "r²SCAN", "program": "our DFT code", "energy_above_hull_meV_per_atom": 0, "magnetic_order_without_4f_moments": "none"}, "notes_on_the_results": {"notes": ["The rest of the states lies in shells that aren't named, such as most elements' outer s, or in no orbital, as between the atoms. At the conduction-band bottom it is so large that the named shells are a poor description. Most metals' empty p shells aren't projected on, so their neighbours' counts and shares take in part of that weight."]}, "run_times": {"this_property": ["Our DFT code, r²SCAN single point with density of states (48 atoms, 36 k-points, 378-point k-mesh for the density of states): 2.0 min on 16 vCPUs (AMD EPYC)."]}}